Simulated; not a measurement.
{"subject": "a clean grain boundary", "material": "Mo (bcc)", "boundary": "Σ33 (441)[1-10] symmetric tilt boundary", "method": "Plane-wave PAW DFT in our DFT code, at 0 K, without vibrations or spin–orbit coupling. The cell is a periodic bicrystal of 88 atoms, with two equivalent boundaries about 12 Å apart. r²SCAN relaxed its atoms (to 0.01 eV/Å, from a shaken start in place of the program's test for saddles) and its third vector, with the other two held at r²SCAN's bulk lattice. The boundary's energy is the bicrystal's excess over the perfect crystal, on the same k-points in the plane. The work of separation is the energy to part one boundary into two faces in the same repeat, so it has no plastic work and no larger reconstruction. The faces are as the cut leaves them, and may keep part of the boundary. r²SCAN relaxed the faces on a coarser mesh, and their energy is on the bicrystal's. The values in PBEsol and RPBE are single points on r²SCAN's structures, scaled evenly to each method's own bulk volume. The bicrystal's mesh has 64 k-points, a Gaussian smearing of 0.15 eV is extrapolated to none, and the smooth cutoff's middle is 450 eV in r²SCAN, 450 eV in PBEsol and 450 eV in RPBE. The search for lower electronic states was on for these energies.", "search": "Potentials only proposed the structures. 958 trials, many with annealing, varied the grains' slide and the boundary's number of atoms, in repeats of up to 2 coincidence cells. Most ran on the learned potential NEP89, and the learned potential PET-MAD ranked the best. The first two searches, which were independent, ended on the same energy. r²SCAN relaxed 5 candidates, and this is the lowest that ended soundly, or the simplest within 0.003 J/m² plus 0.7% of it. The cut is the weakest that the potential found among 79 flat and wavy ones, with the two weakest compared in r²SCAN.", "lab_check": "This sort missed its lab check, of clean boundaries in metals. The median of three of our higher-energy boundaries stood for a polycrystal. The energies were measured hot, and ours are at 0 K. Works of separation are unchecked.", "our_tests": "These are of samples from all our crystals. Of 62 boundaries searched again, about three times as long and from other seeds, 4 fell by 3 to 5% in energy and no other by over 1%. In 30, grains 1.7 times as thick changed the energy by 1.3% on average (at most 6.5%), and the excess volume by 0.03 Å (10% of its mean). Relaxing 13 again, with no symmetry and the program's own tolerances and test for saddles, left 12 within 0.5%, while one grain of the other transformed. On six, VASP's r²SCAN was within 3% of our DFT code's in the work of separation, and in the energy within 4%, or 0.003 J/m² for a twin of 0.02.", "geometry": {"relation": "The upper grain is the lower one turned by 180° about the boundary's normal.", "disorientation_deg": 20.1, "lower_grain's_directions": {"x": "[1-10]", "y": "[11-8]"}, "r²SCAN_lattice_constants_A": [3.151, 3.151, 3.151], "in_series": ["symmetric tilt about [1-10], at 159.9° (the tilt angle, which is 0° on (001))"]}, "boundary_energy_J_m2": {"r²SCAN": 1.996, "PBEsol": 1.948, "RPBE": 1.787}, "work_of_separation_J_m2": {"r²SCAN": 4.45, "PBEsol": 4.73, "RPBE": 3.84}, "agreement": "The methods agree on the sign of the boundary's energy, and span 10% of r²SCAN's value. The methods agree on the sign of the work of separation, and span 20% of r²SCAN's value.", "r²SCAN_form": {"about": "A bond joins atoms within 3.8 Å. An atom is disturbed if its nearest shells, of twelve or more atoms, lie, as a root mean square, over a tenth of the shortest bond from their places in either grain. A hole's radius is the distance from its middle to the nearest nucleus. Counts are for one boundary.", "excess_volume_A3_per_A2": 0.25, "repeat_in_coincidence_cells": 1, "repeat's_area_A2": 57.0, "the_boundary's_plane_is": "no mirror or glide plane", "disturbed_atoms_per_nm2": 29.8, "net_bonds_missing_per_nm2": 8.8, "bonds_cut_in_separation_per_nm2": 54.4, "shortest_distances_A": {"bicrystal": {"Mo–Mo": 2.43}, "bulk": {"Mo–Mo": 2.73}}, "roomiest_hole's_radius_A": {"bicrystal": 2.12, "bulk": 1.76}}, "r²SCAN_sites": {"about": "The 12 most disturbed of the boundary's unlike sites, and then the bulk's.", "columns": ["element", "height_over_the_boundary_A", "in_each_repeat", "bonds", "shortest_bond_A", "mean_bond_A", "voronoi_volume_A3", "bader_charge_e"], "rows": [["Mo", -0.62, 1, 11, 2.43, 2.77, 15.1, -0.17], ["Mo", 0.59, 1, 11, 2.43, 2.8, 15.6, -0.16], ["Mo", 0.56, 1, 13, 2.6, 2.92, 16.1, -0.11], ["Mo", 0.6, 1, 15, 2.69, 3.06, 17.5, 0.05], ["Mo", 2.38, 1, 12, 2.43, 2.84, 15.4, -0.14], ["Mo", -0.64, 1, 13, 2.56, 2.87, 15.4, -0.09], ["Mo", -0.71, 1, 15, 2.75, 3.07, 17.9, 0.05], ["Mo", -2.37, 1, 12, 2.46, 2.83, 15.3, -0.12], ["Mo", -0.63, 1, 14, 2.68, 2.96, 16.5, -0.02], ["Mo", 1.0, 1, 15, 2.63, 3.07, 17.8, 0.11], ["Mo", -1.13, 1, 14, 2.68, 3.02, 18.0, 0.11], ["Mo", 2.61, 1, 13, 2.64, 2.87, 16.0, 0.07], ["Mo", "bulk", null, 14, 2.73, 2.91, 15.6, 0.0]]}, "r²SCAN_other_forms": [{"repeat_in_coincidence_cells": 2, "boundary_energy_J_m2": 2.048, "excess_volume_A3_per_A2": 0.25}, {"repeat_in_coincidence_cells": 2, "boundary_energy_J_m2": 2.051, "excess_volume_A3_per_A2": 0.19}], "r²SCAN_structure": {"about": "The relaxed bicrystal, in Cartesian Å. One boundary lies at z = 12.31, and the other at about 0.", "cell": [[4.456, 0.0, 0.0], [-2.228, 12.799, 0.0], [0.0, 0.0, 24.629]], "atoms": ["Mo 0.00 2.88 0.56", "Mo 2.23 4.44 0.59", "Mo 2.23 1.27 0.60", "Mo 2.23 12.42 1.00", "Mo 0.00 10.50 1.51", "Mo 2.23 8.99 1.66", "Mo 0.00 7.46 1.83", "Mo 2.23 6.09 2.38", "Mo 0.00 4.54 2.61", "Mo 2.23 2.96 2.78", "Mo 0.00 1.41 2.93", "Mo 0.00 12.64 3.19", "Mo 2.23 11.08 3.51", "Mo 0.00 9.48 3.86", "Mo 2.23 7.97 4.17", "Mo 0.00 6.43 4.50", "Mo 2.23 4.89 4.80", "Mo 0.00 3.33 4.96", "Mo 2.23 1.78 5.16", "Mo 0.00 0.22 5.40", "Mo 0.00 11.45 5.69", "Mo 2.23 9.90 6.03", "Mo 0.00 8.35 6.37", "Mo 2.23 6.82 6.72", "Mo 0.00 5.27 6.98", "Mo 2.23 3.72 7.18", "Mo 0.00 2.16 7.36", "Mo 2.23 0.60 7.55", "Mo 2.23 11.83 7.86", "Mo 0.00 10.28 8.20", "Mo 2.23 8.74 8.60", "Mo 0.00 7.19 8.95", "Mo 2.23 5.67 9.26", "Mo 0.00 4.11 9.41", "Mo 2.23 2.55 9.51", "Mo 0.00 0.95 9.71", "Mo 0.00 12.21 9.95", "Mo 2.23 10.79 10.42", "Mo 0.00 9.29 10.66", "Mo 2.23 7.53 11.18", "Mo 0.00 5.90 11.61", "Mo 0.00 2.69 11.67", "Mo 2.23 4.29 11.68", "Mo 2.23 1.13 11.70", "Mo 2.23 9.92 12.87", "Mo 0.00 8.35 12.91", "Mo 0.00 11.53 12.92", "Mo 0.00 0.38 13.32", "Mo 2.23 2.30 13.83", "Mo 0.00 3.81 13.98", "Mo 2.23 5.34 14.15", "Mo 0.00 6.71 14.70", "Mo 2.23 8.26 14.93", "Mo 0.00 9.84 15.10", "Mo 2.23 11.39 15.24", "Mo 2.23 0.15 15.50", "Mo 0.00 1.72 15.82", "Mo 2.23 3.31 16.17", "Mo 0.00 4.83 16.49", "Mo 2.23 6.37 16.81", "Mo 0.00 7.91 17.11", "Mo 2.23 9.46 17.28", "Mo 0.00 11.02 17.48", "Mo 2.23 12.58 17.71", "Mo 2.23 1.35 18.00", "Mo 0.00 2.90 18.35", "Mo 2.23 4.44 18.69", "Mo 0.00 5.98 19.03", "Mo 2.23 7.53 19.30", "Mo 0.00 9.08 19.49", "Mo 2.23 10.64 19.68", "Mo 0.00 12.20 19.86", "Mo 0.00 0.97 20.17", "Mo 2.23 2.52 20.52", "Mo 0.00 4.06 20.91", "Mo 2.23 5.61 21.27", "Mo 0.00 7.13 21.57", "Mo 2.23 8.69 21.73", "Mo 0.00 10.25 21.82", "Mo 2.23 11.85 22.02", "Mo 2.23 0.59 22.26", "Mo 0.00 2.01 22.74", "Mo 2.23 3.51 22.97", "Mo 0.00 5.27 23.50", "Mo 2.23 6.90 23.92", "Mo 2.23 10.11 23.99", "Mo 0.00 8.50 24.00", "Mo 0.00 11.67 24.01"]}, "run_times": ["search for the boundary's low forms, on the learned potential NEP89 (in LAMMPS) and the learned potential PET-MAD, 2 runs: 435 to 472 s each on 16 vCPUs (AMD EPYC).", "r²SCAN relaxation of the bulk, in our DFT code (1 atoms): 12 s on 16 vCPUs (AMD EPYC).", "r²SCAN relaxation of one form of the boundary, with single points of it and of the perfect crystal, in our DFT code, 3 runs (88 to 92 atoms): 440 to 494 s each on 16 vCPUs (AMD EPYC, Intel Xeon).", "r²SCAN relaxation of one form of the boundary, with single points of it and of the perfect crystal, in our DFT code, 2 runs (178 to 186 atoms): 614 to 657 s each on 32 vCPUs (AMD EPYC, Intel Xeon).", "r²SCAN single points of the bicrystal and the perfect crystal, in our DFT code (88 atoms): 1,151 s on 16 vCPUs (AMD EPYC).", "search for the weakest cut, on the learned potential PET-MAD (88 atoms): 40 s on 16 vCPUs (AMD EPYC).", "r²SCAN relaxation and single point of the cleaved cell, in our DFT code, 2 runs (88 atoms): 846 to 1,116 s each on 32 vCPUs (AMD EPYC).", "PBEsol relaxation of the bulk, in our DFT code (1 atoms): 13 s on 16 vCPUs (AMD EPYC).", "PBEsol single points of the bicrystal and the perfect crystal, in our DFT code (88 atoms): 517 s on 16 vCPUs (AMD EPYC).", "PBEsol single point of the cleaved cell, in our DFT code (88 atoms): 490 s on 32 vCPUs (AMD EPYC).", "RPBE relaxation of the bulk, in our DFT code (1 atoms): 13 s on 16 vCPUs (AMD EPYC).", "RPBE single points of the bicrystal and the perfect crystal, in our DFT code (88 atoms): 750 s on 16 vCPUs (AMD EPYC).", "RPBE single point of the cleaved cell, in our DFT code (88 atoms): 568 s on 32 vCPUs (AMD EPYC).", "r²SCAN single points of the bicrystal and the perfect crystal, in our DFT code, 2 runs (178 to 186 atoms): 2,527 to 2,728 s each on 32 vCPUs (AMD EPYC)."]}